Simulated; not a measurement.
{"formula": "Y3IrAu2In3", "space_group": "P-62m", "property": "electric field gradients and quadrupole couplings", "method": {"name": "r²SCAN", "program": "dft", "known_error": "These runs use's own PAW data, which differ from the ground state's."}, "notes": ["The gradients are for atoms at rest. Vzz is the tensor's principal value of largest size. A coupling is the size of eQVzz/h, for the isotope's tabulated quadrupole moment Q (Stone, IAEA, INDC(NDS)-0833, 2021).", "Spin–orbit coupling is left out, which can move the gradients at and beside Ir, Au and In. In our tests it moved some heavy elements' by next to nothing, and Bi's in Bi₂Se₃ by over half."], "caution": "Some of these results are doubtful; see the notes after them.", "structure": {"cell": {"a": 7.668, "c": 3.944}, "sites": [["Y", "3f", 0.3961, 0, 0], ["Ir", "1a", 0, 0, 0], ["Au", "2d", "1/3", "2/3", 0.5], ["In", "3g", 0.7456, 0, 0.5]], "relaxed_in": "r²SCAN", "starting_structure": "a calculated one from the Open Quantum Materials Database"}, "values": {"sites": {"Y": {"Vzz_1e21_V_per_m2": 1.58, "asymmetry": 0.92}, "Ir": {"Vzz_1e21_V_per_m2": 16.3, "asymmetry": 0.0, "isotope": "191Ir", "quadrupole_coupling_size_MHz": 321, "highest_NQR_line_MHz": 161}, "Au": {"Vzz_1e21_V_per_m2": 27.1, "asymmetry": 0.0, "Vzz_axis": "along c", "isotope": "197Au", "quadrupole_coupling_size_MHz": 358, "highest_NQR_line_MHz": 179}, "In": {"Vzz_1e21_V_per_m2": 1.33, "asymmetry": 0.75, "isotope": "115In", "quadrupole_coupling_size_MHz": 24.8, "highest_NQR_line_MHz": 3.94}}}, "ground_state": {"method": "r²SCAN", "program": "dft", "energy_above_hull_meV_per_atom": 0, "magnetic_order": "none"}, "notes_on_the_results": {"notes": ["By Löwdin's projections in the DFT code, Au's d orbitals hold 9.56 electrons, and dxy + dx²−y² − (dxz + dyz)/2 − dz² is −0.01, with z along the axis of Vzz. These counts move charge from anions to cations, so they compare only between sites with like neighbours, and to about 0.03 electron. A positive imbalance makes Vzz more positive, but uneven p orbitals, which aren't counted, often outweigh it.", "The gradient at Au is less sure than the known error says. Those of linear gold(I) were 11 to 38% too small, and those of square-planar gold(III) up to 1.9 mm/s off, most of all where the measured one is near zero.", "The gradient at Ir is less sure than the known error says.", "At Y, Ir and In, a coarser mesh of k-points may change the gradient by up to a quarter, or by 0.04 × 10²¹ V/m² where it is small.", "Where the asymmetry is near 1, Vzz's sign and axis say little."]}, "run_times": {"this_property": ["r²SCAN single point with electric field gradients (9 atoms, 2,541 k-points): 2.4 min on 4 vCPUs (Intel Xeon).", "r²SCAN single point with electric field gradients on a coarser k-mesh as a check (9 atoms, 1,296 k-points): 34 s on 4 vCPUs (Intel Xeon).", "r²SCAN single point (9 atoms, 637 k-points): 35 s on 4 vCPUs (AMD EPYC).", "Together these used 14 vCPU-minutes."]}}